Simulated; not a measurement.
{"formula": "CaIrSn", "space_group": "P-62m", "property": "optical response and colour of a metal", "method": {"name": "r²SCAN", "program": "dft", "known_error": "In our tests on 21 metals, its reflectance near 633 nm missed the measured one by 4 percentage points in the median, but by 19 to 28 in copper, TiN and AuAl₂, and in an earlier test by 38 in VN."}, "notes": ["The spectrum is that of independent particles, without local fields or spin–orbit coupling. The free electrons' damping isn't calculated, but taken as 0.1 eV. The transitions between bands are smeared by 0.1 eV, and their lifetimes, which would smooth peaks and dips, are left out.", "A reflectance is a flat surface's at normal incidence, and the colour is that of its mirror reflection in daylight. They and ε are means over polarisations. The film is free-standing and has that mean ε, and the sunlight is AM1.5G. The sphere is far smaller than the wavelength, and a value for a range is a mean over photon energy.", "The lowest plasmon is taken as the first energy at which ε₁ rises through zero with an ε₂ under 2, or under 5 if that zero is sharp. The strongest peak of energy loss can lie far higher. Over 8 eV ε₁ often grazes zero, so the plasmon can be many eV wide, and another zero could have counted. Its energy hasn't been tested against measurement."], "structure": {"cell": {"a": 7.208, "c": 4.278}, "sites": [["Ca", "3f", 0.4119, 0, 0], ["Ir", "1a", 0, 0, 0], ["Ir", "2d", "1/3", "2/3", 0.5], ["Sn", "3g", 0.7466, 0, 0.5]], "relaxed_in": "r²SCAN", "starting_structure": "a calculated one from the Alexandria database"}, "values": {"unscreened_plasma_energy_of_free_electrons_eV": 3.07, "least_unscreened_plasma_energy_over_polarisations_eV": 2.36, "polarisation_of_plasmon_and_onset": "across c", "lowest_plasmon_eV": 13.65, "interband_onset_eV": null, "reflectance_percent": {"450 nm": 51, "550 nm": 57, "633 nm": 61, "650 nm": 60}, "permittivity_at_633_nm": {"ε1": -3.4, "ε2": 18}, "interband_ε2": {"0.5 eV": 74, "0.75 eV": 48, "1 eV": 46, "1.25 eV": 29, "1.5 eV": 22, "2 eV": 17, "3 eV": 9.9, "5 eV": 7.0}, "plasmonic_quality_−ε1/ε2_at_633_nm": 0.19, "colour_CIELAB": {"L*": 81, "a*": 1, "b*": 7, "C*": 7}, "sunlight_absorbed_by_an_opaque_piece_percent": 41, "daylight_through_a_10_nm_film_percent": 25, "width_of_hyperbolic_range_eV": 0.0, "absorption_of_a_small_sphere_in_water_um2_per_um3": {"400 to 700 nm": 19, "700 to 1350 nm": 4.5}, "mean_interband_ε2_from_800_to_2500_nm": 40}, "ground_state": {"method": "r²SCAN", "program": "dft", "energy_above_hull_meV_per_atom": 42, "magnetic_order": "none"}, "notes_on_the_results": {"notes": ["The free electrons' plasma energy is 3.07 eV (3.4 across c and 2.4 along c). The plasmon is given for light polarised across c, where the crystal conducts best. That polarisation's ε₁ first rises through zero at 0.31 eV, but with an ε₂ of 114 that is too damped to count as a plasmon. The lowest zero that is sharp, or has little loss, is the plasmon at 13.65 eV.", "Up to 8 eV, the mean ε₂ of the transitions between bands has local peaks of 85 at 0.4 eV and 7.7 at 4.8 eV. For light polarised across c, the ε₂ of the transitions between bands is already over 1 at 0.3 eV, the lowest energy that is looked at, so no onset is given. A clear window, in which it stays under 1 just above the plasmon, is looked for only where the plasmon lies under 5 eV.", "At 633 nm, by axis, ε is −12 + 18i across c and 14 + 18i along c. Depending on the polarisation, it reflects 68% across c and 47% along c, a contrast of 20 points by the unrounded values.", "Between 0.5 and 5 eV, a small sphere of it in water absorbs with its most prominent peak at 4.24 eV, where its cross-section for each volume is 61 μm² per μm³ and ε is −0.43 + 5.4i. The sphere's plasmon needs ε₁ near −3.5 and a small ε₂.", "From 4.87 eV to 6.64 eV, ε₁ is negative for one polarisation and positive for another, and that is the widest of several such stretches. But to count as hyperbolic it has to be larger in size than ε₂ in both, and no such range is 0.05 eV wide. Within that stretch it comes nearest at 6.00 eV, where ε is −1.6 + 6.7i across c and 1.3 + 6.8i along c.", "The remaining notes are on the crystal's structure and ground state.", "Another structure of this formula, one from OQMD in space group Pnma, lies 40 meV per atom below the crystal."]}, "run_times": {"this_property": ["r²SCAN single point with independent-particle optics (9 atoms, 360 k-points, 148 bands, k·p interpolation between the k-points): 2.2 min on 4 vCPUs (Intel Xeon)."]}}